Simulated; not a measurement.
{"formula": "BaMgMnTe3", "space_group": "Cmcm", "property": "orbital make-up of the electronic states", "method": {"name": "r²SCAN+rVV10, with Löwdin's projections of the states", "program": "our DFT code", "known_error": "In our tests on 61 crystals, our DFT code and VASP agreed within 0.05 eV on a centre and 1 point on a share nine times in ten, but another choice of orbitals often changes a share by 10 to 60% of itself, and typically moves a centre by 0.1 eV, or by 0.3 for an early metal's d and 0.7 for a metal's p."}, "notes": ["Our DFT code projects the states on free atoms' orbitals, made orthogonal by Löwdin's method, and our own script averages over energy, so counts and shares are approximate.", "A shell's centre is the mean energy of the middle 80% of its filled states, over all its element's atoms, and its marks are the means around their 10% and 90% points. Its count includes its share of the bonds, so a formally empty shell has one too.", "Energies are from the valence-band top, and states are counted down to −12 eV, or −17 for Ba 5p, Te 5s and Te 5p. A shell may have gaps between its marks, so its centre is a mean and needn't be a level. Weight in a distant band can pull a mark far out, and the centre too.", "The shares of the highest filled and the lowest empty state are means over any states that are degenerate with them. Those within 0.3 eV can differ, since a flatter band nearby can outweigh that state.", "The rest of the states lies in shells that aren't named, such as most elements' outer s, or in no orbital, as between the atoms. Most metals' empty p shells aren't projected on, so their neighbours' counts and shares take in part of that weight.", "The empty d shell of Ba is projected on for the shares, and not for the counts.", "The d shell of Ba is wide enough to take in part of the neighbours' states, so its weight in the filled states can be too high.", "These states are calculated without spin–orbit coupling, which would split Ba 5p and Te 5p.", "The remaining notes are on the crystal's structure and ground state.", "Without a U, the gap in r²SCAN+rVV10 of a compound with moments on an open d shell can be several times too narrow.", "With spin–orbit coupling a gap in r²SCAN+rVV10 is usually too narrow, so it needn't be nearer the real one than the gap without.", "r²SCAN+rVV10 can choose the wrong magnetic order, or give one to a crystal that really has none."], "caution": "The crystal's structure or ground state is in some doubt; see the notes after the results.", "values": {"filled_shells": {"Ba 5p": {"electrons_per_atom": 6.0, "centre_eV": -13.18, "lower_mark_eV": -13.3, "upper_mark_eV": -12.7}, "Mn 3d": {"electrons_per_atom": 5.5, "centre_eV": -2.86, "lower_mark_eV": -3.8, "upper_mark_eV": -0.9}, "Te 5s": {"electrons_per_atom": 1.9, "centre_eV": -10.38, "lower_mark_eV": -11.1, "upper_mark_eV": -8.8}, "Te 5p": {"electrons_per_atom": 5.2, "centre_eV": -1.93, "lower_mark_eV": -3.8, "upper_mark_eV": -0.5}}, "shares_within_0.3_eV_of_the_valence_band_top_percent": {"Te 5p": 77, "Mn 3d": 15, "Ba 5d": 3, "the rest": 4}, "shares_within_0.3_eV_of_the_conduction_band_bottom_percent": {"Mn 3d": 39, "Ba 5d": 35, "Te 5p": 5, "Te 5s": 1, "the rest": 21}, "shares_of_the_highest_filled_state_percent": {"Te 5p": 78, "Mn 3d": 17, "Te 5s": 1, "Ba 5d": 1, "the rest": 4}, "shares_of_the_lowest_empty_state_percent": {"Ba 5d": 45, "Mn 3d": 31, "Te 5p": 3, "Te 5s": 1, "the rest": 20}}, "structure": {"cell": {"a": 4.47, "b": 14.937, "c": 11.098}, "sites": [["Ba", "4c", 0, 0.2454, 0.25], ["Mg", "4a", 0, 0, 0], ["Mn", "4c", 0, 0.5301, 0.25], ["Te", "4c", 0, 0.9273, 0.25], ["Te", "8f", 0, 0.3665, 0.5525]], "relaxed_in": "r²SCAN+rVV10", "starting_structure": "a calculated one from the Open Quantum Materials Database"}, "ground_state": {"method": "r²SCAN+rVV10", "program": "our DFT code", "energy_above_hull_meV_per_atom": 23, "magnetic_order": "antiferromagnetic"}, "notes_on_the_results": {"notes": ["The highest energy at which Ba 5p holds most of the states is −13.00 eV, and the next band begins 1.55 eV above that.", "The remaining notes are on the crystal's structure and ground state.", "The ground state's band edges weren't searched for again with spin–orbit coupling, so its gap with that may be too wide."]}, "run_times": {"this_property": ["Our DFT code, r²SCAN+rVV10 single point with density of states, 2 runs (24 atoms, 36 k-points, 280-point k-mesh for the density of states, spin-polarised): 4.2 to 4.3 min each on 16 vCPUs (AMD EPYC).", "Of these, the runs added for the analysis of the shells (methods run: r²SCAN+rVV10) used 67 vCPU-minutes.", "Of these, the runs added for the analysis of the band edges (methods run: r²SCAN+rVV10) used 69 vCPU-minutes.", "A calculation may also rest on runs that weren't added for it."]}}